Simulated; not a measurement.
{"formula": "Cs3I2Cl", "space_group": "P-3m1", "property": "spin–orbit splittings at the band edges", "method": {"name": "r²SCAN with spin–orbit coupling", "program": "dft", "known_error": "In our tests on 11 semiconductors with no atom heavier than tellurium, r²SCAN's split-off energies were typically 5% under the measured ones (in Carrier and Wei, arXiv:cond-mat/0403409), while its gaps are usually too narrow, and its spin splittings have had only one test against measurement (Sakano et al., arXiv:1205.3005)."}, "notes": ["The bands, and so the gap, were made self-consistent with spin–orbit coupling, with no atom moved.", "The crystal has an inversion, which with time reversal keeps every level twofold, so no band's spins are split.", "The remaining notes are on the crystal's structure and ground state.", "The gap of a halide in r²SCAN+rVV10 is typically 25 to 35% too narrow, by our tests.", "With spin–orbit coupling a gap in r²SCAN+rVV10 is usually too narrow, so it needn't be nearer the real one than the gap without."], "values": {"r²SCAN_gap_without_the_coupling_eV": 4.59, "r²SCAN_gap_with_the_coupling_eV": 4.29, "valence_top_at": "Γ", "conduction_bottom_at": "Γ", "valence_spin_splitting_meV": 0, "valence_spin_splitting_coefficient_α_eV_Å": 0, "conduction_spin_splitting_meV": 0, "conduction_spin_splitting_coefficient_α_eV_Å": 0}, "structure": {"cell": {"a": 5.241, "c": 12.817}, "sites": [["Cs", "1a", 0, 0, 0], ["Cs", "2d", "1/3", "2/3", 0.3613], ["I", "2d", "1/3", "2/3", 0.819], ["Cl", "1b", 0, 0, 0.5]], "relaxed_in": "r²SCAN+rVV10", "starting_structure": "a calculated one from the Open Quantum Materials Database"}, "ground_state": {"method": "r²SCAN+rVV10", "program": "dft", "energy_above_hull_meV_per_atom": 49, "magnetic_order": "none"}, "notes_on_the_results": {"notes": ["Without the coupling, neither edge is a threefold level that lies clear of the other bands, so no split-off energy is given."]}, "run_times": {"this_property": ["r²SCAN single point, 2 runs (6 atoms): 6 s (36 k-points) and 11 s (144 k-points) on 4 vCPUs (Intel Xeon).", "r²SCAN single point with band energies, 2 runs (6 atoms, 36 k-points): 7 s (bands at 3 k-points) and 16 s (bands at 51 k-points) on 4 vCPUs (Intel Xeon).", "r²SCAN+SOC single point with band energies (6 atoms, 36 k-points, with a search for the band edges over many further k-points): 5 s on 16 vCPUs (AMD EPYC).", "Together these used 4.0 vCPU-minutes."]}}